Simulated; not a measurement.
{"formula": "TiVO3", "space_group": "R-3", "property": "surface energy and band edges", "of": {"face": "(0 0 0 1)", "termination": "V, with 3 O at 1.05 Å beneath it as cut"}, "method": {"name": "r²SCAN+U (U = 1.4 eV on Ti and 1 eV on V) on a slab, with HSE06 for the band edges that are marked so", "program": "dft", "known_error": "Magnets with a gap are untested, and on ten faces of other crystals ionisation energies were on average 0.8 eV too low in r²SCAN and 0.4 eV off in HSE06, and up to 1.7 and 1.1 too low. No slab in those tests had a U."}, "notes": ["The slab was started in the crystal's magnetic order, and no other was tried at the face.", "The moments are sizes, for each element's outermost atoms, however deep those lie. Each is within a sphere whose radius is about 0.4 of its atom's shortest bond, so a change in that bond at the face changes the value by that alone.", "The cut breaks 26.8 V–O (2.11 Å) bonds per nm², for the two new faces together.", "With a U, the d or f electrons at a face may have several states, and no other was sought.", "The slab is bare and stoichiometric. A learned potential (PET-OMat) chose its cut and starting positions, from which r²SCAN+U relaxed it, with its middle held. A reconstruction may have been missed.", "The remaining notes are on the crystal's structure and ground state.", "In our tests on oxides, the gap in r²SCAN with a U missed measured ones by 0.5 eV on average, and was about as often too wide as too narrow.", "r²SCAN+U can choose the wrong magnetic order, or give one to a crystal that really has none."], "values": {"surface_energy_J_per_m2": 1.45, "ionisation_energy_eV": 3.38, "electron_affinity_eV": 2.34, "ionisation_energy_hse06_eV": 3.61, "electron_affinity_hse06_eV": 1.97, "gap_at_face_eV": 1.04, "tensile_surface_stress_averaged_over_directions_N_per_m": -1.2, "outer_atoms_move_out_from_slab_middle_A": {"V": -0.46}, "moment_within_spheres_of_topmost_atoms_μB": {"V": 1.95}, "their_moment_within_spheres_in_the_crystal_μB": {"V": 2.06}}, "structure": {"cell": {"a": 5.081, "c": 14.081}, "sites": [["Ti", "6c", 0, 0, 0.1466], ["V", "6c", 0, 0, 0.3465], ["O", "18f", 0.0177, 0.3162, 0.7542]], "relaxed_in": "r²SCAN+U (U = 1.4 eV on Ti and 1 eV on V)", "starting_structure": "a calculated one from the Materials Project", "slab": {"atoms": 60, "thickness_A": 28.2, "surface_cell": {"a": 5.08, "b": 5.08, "gamma": 120.0}}}, "ground_state": {"method": "r²SCAN+U", "program": "dft", "energy_above_hull_meV_per_atom": 0, "magnetic_order": "antiferromagnetic"}, "run_times": {"this_property": ["The learned potential PET-OMat, first guess at the structure, which DFT may not use (20 atoms): 8 s on 4 vCPUs (AMD EPYC).", "The learned potential PET-OMat, screening and relaxations of candidate slabs, 4 runs: from 49 s (at most 96 atoms, 1 face) to 6.1 min (at most 200 atoms, 8 faces) on 16 vCPUs (AMD EPYC), summing to 10 min.", "r²SCAN+U relaxation in a fixed cell, 6 runs (spin-polarised, cell with vacuum): from 20 s (40 atoms, 16 k-points, 5 steps) to 2.2 min (100 atoms, 8 k-points, 5 steps) on 16 vCPUs (AMD EPYC), summing to 7.1 min.", "r²SCAN+U single point, 8 runs (spin-polarised, cell with vacuum): from 15 s (40 atoms, 16 k-points) to 2.5 min (100 atoms, 12 k-points) on 16 vCPUs, summing to 6.8 min.", "r²SCAN+U single point, 4 runs (spin-polarised): from 13 s (20 atoms, 48 k-points) to 26 s (40 atoms, 9 k-points, cell with vacuum) on 4 vCPUs (AMD EPYC), summing to 70 s.", "r²SCAN+U single point with band energies, 3 runs (spin-polarised, cell with vacuum): from 2.0 min (60 atoms, 16 k-points, bands at 14 k-points) to 4.2 min (100 atoms, 12 k-points, bands at 22 k-points) on 16 vCPUs, summing to 9.0 min.", "r²SCAN+U single point with band energies (20 atoms, 32 k-points, bands at 1 k-point, spin-polarised): 6 s on 4 vCPUs (AMD EPYC).", "HSE06 single point with band energies (20 atoms, 32 k-points, bands at 4 k-points, spin-polarised): 34 s on 16 vCPUs (AMD EPYC).", "HSE06 single point, 3 runs (spin-polarised, cell with vacuum): from 19 min (40 atoms, 9 k-points) to 51 min (60 atoms, 6 k-points) on 16 vCPUs (AMD EPYC), summing to 1.9 h.", "Together these used 40 vCPU-hours.", "These runs were for 3 cuts of its faces together."]}}